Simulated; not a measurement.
{"property": "core-level binding energies and their shifts (XPS)", "surface": "bare Cu(110)", "species": "What this step leaves on the surface.", "step": "Dissociative adsorption, on bare Cu(110): H₂O dissociates at a bond to H", "equation": "H₂O → OH* + H*", "notation": "A star marks what is bound to the surface.", "molecules": ["H₂O, water"], "structure_from": "r²SCAN+rVV10 in our DFT code relaxed it, after a search with a learned potential. In that functional the step's energy is -0.91 eV, where a negative one is downhill. That doesn't show that the step occurs, and the product may have lower forms.", "series": ["Core levels after a step on several surfaces: H₂O dissociates at a bond to H, changing the surface", "Core levels after a step on bare Cu(110): HY dissociates at a bond to H, changing the molecule HY"], "slab": "The slab was cut from the bulk crystal, with 6 atomic layers. The lowest 2 are held at the bulk's places. Here its cell has 72 Cu, O and 2 H in all, on 1.08 nm², which makes 0.93 of the added species per nm².", "definition": "A binding energy is the energy that takes one electron out of that atom's core shell, with the other electrons relaxed and the nuclei held, as in the main line of an X-ray photoelectron spectrum (XPS). It counts from the Fermi level. For a shift from a gas, the clean face's work function is added. A shift is this line less the other, so that a positive one is a higher binding energy. Its initial-state part is the change in the depth of the shell's Kohn–Sham level without a hole, and its final-state part is the rest, which is negative where the hole is better screened. Satellites, multiplets and vibrations are left out.", "method": "Plane-wave PAW DFT in VASP 6.6.1, in r²SCAN, RPBE and PBEsol, all on that one structure, with a cutoff of 450 eV, real-space projectors, Gaussian smearing of 0.15 eV, a shifted 4×4 mesh, and the Coulomb kernel cut off across the vacuum. The PAW files are Cu, O and H. Each energy is the difference of two self-consistent total energies, with and without the hole (ΔSCF). The hole is spherical and has no spin, and the rest of the core is frozen. The runs have no spin. The electron goes to the Fermi level. Our own classical correction, for a charge and its mirror image with the calculated dipole, takes out the repulsion of the hole's periodic images. Charges are Bader's, from critic2, and count the hole's own. They're only a rough guide to a shift, since a hole makes its atom's basin swell, and the border between two atoms of one element moves easily. So a species' gain of Bader electrons overstates what the hole draws from the slab, most of all where its atom is bonded to the surface. A bond here is a distance within about 0.4 Å of the sum of two covalent radii.", "scale": "The calculation gives only differences, so each functional is made to match one measured line of each element, which no shift depends on: O 1s at 539.9 eV in H2O gas (as given by Ozaki et al., 2016); Cu 2p3/2 at 932.7 eV from the Fermi level in copper (as given by the X-Ray Data Booklet).", "known_errors": "Our lab check was on faces of metals, clean and with atoms or small molecules. r²SCAN missed 19 measured shifts of the substrate's own top atoms by 0.07 eV on average, or 20% of their mean size (RPBE by 0.06 eV and PBEsol by 0.06 eV), and by 0.1 at most, and had the right sign in 15 of the 15 of 0.2 eV or more. It missed 34 binding energies by 0.20 eV on average, or 0.05% (RPBE by 0.26 eV and PBEsol by 0.27 eV), and by 0.7 at most. In a change of those from one species or surface to another it missed by 0.29 eV, or 23% of the changes' mean size. That met our own marks. On the molecules by which we chose the PAW files, r²SCAN's shifts differed on average from those of all-electron PySCF, whose whole core relaxes, by 0.03 eV for O (2%; 8 molecules; 0.05 eV in the final-state part alone) and 0.09 eV for Cu (16%; 3 molecules; 0.10 eV in the final-state part alone). In tests on Al, Cu or Ru, a line moved by 0.02 eV on average and 0.07 at most with the holes twice as far apart, at the same coverage (6 holes, in PBEsol); by 0.01 eV on average and 0.02 at most with a finer k-mesh (6 holes, in PBEsol); by 0.04 eV on average and 0.14 at most with a cutoff of 600 eV and exact projectors (6 holes, in r²SCAN). At the top of a tall species the holes' distance moved one by 0.11 eV. No thicker slab of a metal was tested. No shift of a surface species from a free molecule was checked against measurements, and such a one also has the error of the face's vacuum level. The lines are for this coverage, and include the field of the species in the other cells. In three PBEsol tests outside metals, a quarter of the coverage moved a line by 0.14 to 0.37 eV, or 14 to 27% of the species' change to the vacuum level. A line also depends on its structure: bonds 0.02 Å shorter moved one molecule's Hf 4f by 0.22 eV.", "substrate": {"about": "Its own lines are of a hole in a supercell of 64 atoms of the bulk crystal, at the slab's calculated lattice. The scales' crystals have lattices of their own, so even a pure metal's line can differ a little from the one that sets its scale.", "binding_energy_eV": {"Cu 2p3/2": {"r²SCAN": 932.8, "RPBE": 932.81, "PBEsol": 932.81}}, "clean_face's_work_function_eV": {"r²SCAN": 4.47, "RPBE": 4.26, "PBEsol": 4.56}, "work_function_with_the_species_in_r²SCAN_eV": 4.68}, "lines": [{"line": "O 1s", "atom": "O1", "which_is": "O in OH, bonded to H, and to 2 Cu of the surface", "atoms_like_it_with_itself": 1, "bond_lengths_ang": {"H": [0.97], "surface Cu": [1.92, 1.92]}, "height_over_the_clean_face's_outermost_heavy_atom_ang": 1.5, "binding_energy_eV": {"r²SCAN": 530.45, "RPBE": 530.51, "PBEsol": 530.58}, "shifts": [{"from": "free H2O's O bonded to 2 H", "eV": {"r²SCAN": -4.97, "RPBE": -5.13, "PBEsol": -4.77}, "initial-state_part_in_r²SCAN_eV": -0.1, "final-state_part_in_r²SCAN_eV": -4.87}], "in_r²SCAN": {"bader_charge_without_and_with_the_hole_e": [-1.18, null], "species'_gain_of_bader_electrons_with_the_hole": 0.45, "correction_for_the_hole's_images_already_included_eV": -0.02}}, {"line": "Cu 2p3/2", "atom": "Cu2", "which_is": "surface Cu bonded to 7 Cu, and to O of the species", "atoms_like_it_with_itself": 2, "bond_lengths_ang": {"Cu": "2.47 to 2.58", "species O": [1.92]}, "height_over_the_clean_face's_outermost_heavy_atom_ang": 0.1, "binding_energy_eV": {"r²SCAN": 932.18, "RPBE": 932.2, "PBEsol": 932.2}, "shifts": [{"from": "the substrate's own line", "eV": {"r²SCAN": -0.62, "RPBE": -0.61, "PBEsol": -0.61}, "initial-state_part_in_r²SCAN_eV": -0.6, "final-state_part_in_r²SCAN_eV": -0.02}], "in_r²SCAN": {"bader_charge_without_and_with_the_hole_e": [0.26, 0.74], "correction_for_the_hole's_images_already_included_eV": 0.0}}, {"line": "Cu 2p3/2", "atom": "Cu3", "which_is": "surface Cu bonded to H and 7 Cu", "atoms_like_it_with_itself": 2, "bond_lengths_ang": {"H": [1.64], "Cu": "2.46 to 2.54"}, "height_over_the_clean_face's_outermost_heavy_atom_ang": 0.0, "binding_energy_eV": {"r²SCAN": 932.58, "RPBE": 932.6, "PBEsol": 932.6}, "shifts": [{"from": "the substrate's own line", "eV": {"r²SCAN": -0.23, "RPBE": -0.21, "PBEsol": -0.21}, "initial-state_part_in_r²SCAN_eV": -0.33, "final-state_part_in_r²SCAN_eV": 0.1}], "in_r²SCAN": {"bader_charge_without_and_with_the_hole_e": [0.11, 0.58], "correction_for_the_hole's_images_already_included_eV": 0.0}}], "agreement_of_the_functionals": {"shifts_whose_sign_they_agree_on": 3, "shifts_whose_sign_they_disagree_on": 0, "their_mean_span": "0.13 eV, or 7% of the shifts' mean size"}, "clean_face's_top_atoms'_binding_energies_in_r²SCAN_eV": ["Cu bonded to 7 Cu, 0.0 Å deep: 932.38", "Cu bonded to 11 Cu, 1.1 Å deep: 932.71", "Cu bonded to 12 Cu, 2.5 Å deep: 932.77"], "structure": {"about": "In Å, with z along the outward normal. The atoms with lines are numbered, and the rest of the species and the slab's nearest atoms follow.", "cell_ang": [[10.07, 0.0, 0.0], [0.0, 10.681, 0.0], [0.0, 0.0, 19.0]], "atoms": ["O1 0.00 0.00 0.00", "Cu2 1.29 0.18 -1.41", "Cu3 1.23 -3.40 -1.46", "H 0.00 -0.90 0.35", "H 0.00 -3.23 -0.39", "Cu -1.29 0.18 -1.41", "Cu -1.23 -3.40 -1.46", "Cu 2.52 1.93 -2.66", "Cu 1.26 -3.40 -3.95", "Cu 0.00 -5.20 -2.68", "Cu 2.51 -5.17 -2.65", "Cu 0.00 -1.60 -2.70", "Cu 2.51 -1.62 -2.66", "Cu 3.79 0.16 -1.53", "Cu 1.27 0.17 -3.93", "Cu 0.00 1.95 -2.69", "Cu 3.77 -3.40 -1.53", "Cu -1.26 -3.40 -3.95", "Cu 1.26 3.72 -1.53", "Cu 3.77 -3.40 -3.97", "Cu 3.78 0.16 -3.97", "Cu -1.27 0.17 -3.93"]}, "run_times": ["the ground state of a slab in VASP, in PBEsol and then RPBE and then r²SCAN (75 atoms): 2,174 s on 16 vCPUs (AMD EPYC).", "a core hole of a slab in VASP, in PBEsol and then RPBE and then r²SCAN, 3 runs (75 atoms): 1,719 to 2,058 s each on 16 vCPUs (AMD EPYC, Intel Xeon)."]}